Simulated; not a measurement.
{"material": "amorphous Ta₅₃Si₂₅Hf₂₂ oxide", "family": "optical oxide films and glasses", "design": {"base": "Ta", "second": "Si", "second_percent": 25, "third": "Hf", "third_percent": 22, "fourth": null, "fourth_percent": 0}, "nominal_atomic_percent": {"Hf": 6.74, "O": 69.37, "Si": 7.66, "Ta": 16.23}, "method": "One cell of this glass, which learned potentials quenched from the melt and DFT then relaxed. One cell's values scatter about the glass's. Springs kept the hot anions from pairing. So fast a quench leaves more disorder than a real glass has, and the composition may really crystallise or unmix. VASP then calculated the cells in r²SCAN+rVV10 at one k-point, without spin. A cell counts as relaxed if no force is over 0.15 eV/Å. A learned potential proposes how the ions follow a strain or a field, and directions in which it slides are pinned. That can leave one cell's modulus a fifth too high. The moduli are Voigt's averages, an upper bound. Neighbours are counted within 1.32 times the cation's usual distance to its three nearest anions, and their means are over the cations. The mean bond length averages each kind of bond's median. The formation energy is from the elements' crystals and molecules, whose runs had their own cutoff and k-meshes, with no correction. The electrons' responses are plain r²SCAN's. The spectrum is of independent electrons on a finer mesh, with the empty bands raised by HSE06's shift. Tauc's line is fitted where α is 30,000 to 200,000 per cm, and no gap is given where it ends well below the cells' lowest transitions. The index is at 633 nm, from ε∞ in a finite field, with that spectrum's dispersion.", "check_against_measurements": {"summary": "Against measurements on dense films and bulk glasses of oxides and oxynitrides, this method's mean error, and its root-mean-square error in a change, were: density 1% low and 5% (45 cases); Young's modulus 18% low and 21% (29 cases); index 1% high and 3% (34 cases); dielectric constant κ 3% low and 37% (76 cases); Tauc gap 13% low and 23% (31 cases, and 1 with no value). Over amorphous materials of all sorts, they were 1% high and 2% for 50 bond lengths, and 1% high and 13% for 53 coordination numbers. No formation energy or thermal conductivity was compared.", "properties": {"density": {"bar": "met", "least_change_taken_as_resolved": "12%"}, "Young's modulus": {"bar": "missed, with an error in a change of 21% (23% among films), against a bar of 11% and 64% for predicting no change", "least_change_taken_as_resolved": "26%"}, "refractive index": {"bar": "missed, with an error in a change of 4.1% among films, against a bar of 3.5% and 19% for predicting no change", "least_change_taken_as_resolved": "7%"}, "dielectric constant κ": {"bar": "missed, with an error in a change of 37% (45% among films), against a bar of 15% and 90% for predicting no change", "least_change_taken_as_resolved": "57%"}, "Tauc gap": {"bar": "missed, with an error in a change of 23%, against a bar of 9% and 39% for predicting no change", "least_change_taken_as_resolved": "26%"}, "mean bond length": {"bar": "missed, with an error in a change of 2.7% among films, against a bar of 2% and 22% for predicting no change", "least_change_taken_as_resolved": "4%"}, "mean coordination number": {"bar": "missed, with an error in a change of 13% (15% among films), against a bar of 10% and 69% for predicting no change", "least_change_taken_as_resolved": "17%"}}}, "atoms_in_the_cell": {"Hf": 7, "O": 70, "Si": 8, "Ta": 16}, "density_g_per_cm3": 6.649, "youngs_modulus_gpa": 110.162, "mean_coordination": 5.387, "mean_bond_length_angstrom": 1.935, "formation_energy_ev_per_atom": -3.141, "static_dielectric_constant": 14.389, "refractive_index": 1.943, "tauc_gap_ev": 4.903, "bulk_modulus_gpa": 70.589, "shear_modulus_gpa": 44.424, "electronic_dielectric_constant": 3.652, "hse06_gap_between_levels_at_gamma_ev": 4.969, "failures": [], "structure_from_the_learned_potential": {"cubic_cell_side_angstrom": 11.201, "positions_angstrom": {"Hf": [[4.965, 9.839, 1.778], [4.474, 4.276, 5.053], [3.329, 7.194, 10.754], [6.193, 8.772, 10.071], [2.682, 9.561, 8.234], [10.707, 0.953, 7.979], [1.964, 5.946, 7.127]], "O": [[9.44, 8.046, 6.753], [4.941, 7.047, 9.269], [2.834, 7.807, 7.378], [0.776, 10.206, 8.097], [4.857, 9.25, 8.388], [9.793, 2.319, 9.611], [2.271, 8.79, 9.924], [9.465, 9.188, 11.049], [7.305, 2.245, 10.596], [7.112, 8.694, 4.811], [9.179, 4.581, 3.175], [7.377, 9.708, 8.474], [10.263, 7.813, 4.287], [11.044, 1.027, 5.886], [7.29, 2.7, 2.709], [6.966, 9.56, 0.974], [0.756, 6.083, 3.002], [1.262, 1.225, 9.261], [4.885, 2.427, 4.14], [4.655, 8.588, 5.717], [2.318, 6.016, 9.328], [9.162, 3.281, 0.866], [11.167, 3.959, 4.856], [6.305, 1.694, 7.988], [8.865, 1.308, 7.05], [2.68, 3.718, 8.691], [2.392, 4.303, 5.822], [10.032, 6.902, 1.228], [9.828, 10.85, 9.193], [7.226, 1.392, 5.179], [9.832, 9.34, 2.344], [0.751, 10.282, 0.142], [1.631, 2.003, 4.125], [9.377, 5.457, 9.928], [9.122, 0.685, 0.491], [3.845, 0.164, 8.095], [0.459, 4.126, 10.133], [10.247, 1.643, 3.489], [5.904, 11.04, 10.156], [10.744, 7.772, 9.473], [8.456, 3.955, 7.923], [0.143, 5.382, 7.832], [3.134, 10.532, 1.52], [6.751, 7.531, 7.11], [0.034, 2.912, 7.493], [5.658, 0.674, 1.616], [2.649, 4.25, 0.186], [4.117, 1.871, 10.093], [1.216, 9.046, 2.419], [3.344, 4.612, 2.874], [7.198, 4.981, 1.5], [7.535, 7.396, 10.447], [5.155, 3.207, 0.981], [6.385, 10.549, 6.42], [6.011, 3.784, 6.224], [9.456, 5.738, 5.584], [4.205, 5.814, 6.557], [2.516, 1.834, 6.764], [4.67, 6.174, 0.825], [5.043, 8.371, 3.086], [4.619, 8.721, 0.126], [5.565, 5.252, 3.759], [0.911, 0.59, 2.093], [5.434, 10.65, 3.857], [8.063, 0.135, 3.108], [0.752, 3.316, 2.071], [1.93, 6.602, 0.843], [0.707, 6.979, 6.017], [8.793, 3.157, 5.332], [9.054, 10.376, 5.55]], "Si": [[1.999, 4.522, 9.946], [9.634, 4.398, 4.712], [5.557, 9.064, 4.465], [1.541, 10.418, 1.56], [8.911, 2.116, 10.96], [8.246, 3.868, 2.07], [0.548, 1.918, 2.899], [10.326, 7.108, 5.759]], "Ta": [[11.038, 9.619, 9.854], [5.623, 1.656, 11.163], [11.061, 7.74, 2.625], [2.836, 1.809, 8.635], [9.361, 7.197, 10.69], [5.329, 4.884, 1.89], [1.142, 2.763, 5.774], [8.589, 10.388, 1.533], [1.824, 4.916, 1.871], [10.272, 4.229, 8.783], [5.849, 11.059, 8.111], [9.24, 0.939, 5.02], [7.853, 9.11, 6.533], [4.911, 7.412, 7.314], [7.474, 2.804, 6.872], [6.242, 1.306, 3.562]]}}, "structure_relaxed_by_dft": {"cubic_cell_side_angstrom": 11.109, "positions_angstrom": {"Hf": [[4.89, 9.749, 1.745], [4.387, 4.218, 4.999], [3.206, 7.069, 10.748], [6.121, 8.622, 10.038], [2.657, 9.478, 8.172], [10.604, 0.863, 7.887], [1.931, 5.894, 7.04]], "O": [[9.397, 7.996, 6.664], [4.827, 6.931, 9.249], [2.808, 7.742, 7.306], [0.724, 10.054, 7.989], [4.804, 9.141, 8.366], [9.722, 2.225, 9.508], [2.184, 8.685, 9.839], [9.298, 9.043, 10.945], [7.244, 2.261, 10.52], [7.038, 8.584, 4.757], [9.152, 4.551, 3.111], [7.304, 9.578, 8.438], [10.283, 7.784, 4.146], [10.984, 0.981, 5.79], [7.226, 2.698, 2.68], [6.864, 9.392, 0.99], [0.839, 6.05, 3.223], [1.288, 1.148, 9.128], [4.797, 2.378, 4.079], [4.607, 8.514, 5.714], [2.145, 6.069, 9.213], [9.156, 3.193, 0.865], [11.097, 3.908, 4.807], [6.265, 1.678, 7.979], [8.794, 1.266, 6.973], [2.717, 3.758, 8.633], [2.343, 4.273, 5.736], [10.033, 6.832, 1.258], [9.719, 10.693, 9.114], [7.147, 1.375, 5.139], [9.887, 9.3, 2.265], [0.679, 10.066, 0.18], [1.638, 1.958, 4.017], [9.31, 5.283, 9.952], [9.011, 0.613, 0.459], [3.819, 0.156, 8.03], [0.493, 3.978, 10.071], [10.172, 1.647, 3.392], [5.846, 10.947, 10.125], [10.581, 7.6, 9.397], [8.397, 3.927, 7.838], [0.108, 5.301, 7.751], [3.137, 10.594, 1.365], [6.701, 7.413, 7.082], [0.083, 2.819, 7.432], [5.64, 0.655, 1.604], [2.664, 4.717, 0.167], [4.041, 1.876, 10.028], [1.311, 9.22, 2.571], [3.339, 4.584, 2.922], [7.201, 4.961, 1.42], [7.397, 7.193, 10.409], [5.08, 3.21, 0.991], [6.341, 10.455, 6.382], [5.916, 3.693, 6.173], [9.378, 5.729, 5.482], [4.159, 5.726, 6.513], [2.641, 1.885, 6.631], [4.616, 6.226, 0.962], [4.898, 8.286, 3.069], [4.489, 8.633, 0.115], [5.594, 5.182, 3.767], [0.923, 0.783, 1.813], [5.377, 10.547, 3.834], [8.017, 0.108, 3.094], [0.758, 3.422, 2.038], [1.713, 6.888, 1.092], [0.716, 6.949, 5.954], [8.726, 3.12, 5.262], [8.974, 10.273, 5.494]], "Si": [[1.952, 4.563, 9.831], [9.571, 4.369, 4.654], [5.476, 8.962, 4.434], [1.549, 10.447, 1.504], [8.844, 2.056, 10.859], [8.217, 3.827, 2.025], [0.548, 1.977, 2.799], [10.262, 7.094, 5.618]], "Ta": [[10.939, 9.44, 9.742], [5.566, 1.651, 11.074], [0.096, 7.74, 2.514], [2.836, 1.827, 8.52], [9.238, 7.039, 10.665], [5.35, 4.877, 1.908], [1.132, 2.678, 5.699], [8.531, 10.222, 1.498], [1.802, 5.01, 1.99], [10.181, 4.134, 8.714], [5.808, 10.945, 8.082], [9.149, 0.911, 4.914], [7.775, 9.001, 6.485], [4.856, 7.308, 7.295], [7.402, 2.753, 6.805], [6.169, 1.281, 3.514]]}}, "run_times": ["melt and quench on the learned potential PET-MAD-S 1.6 (with VASP's single points, to correct its pressure), 6 runs (98 to 101 atoms): 5,928 to 7,051 s each on 4 vCPUs (AMD EPYC).", "r²SCAN+rVV10 relaxation in VASP, 6 runs (98 to 101 atoms): 376 to 1,154 s each on 16 vCPUs (AMD EPYC, Intel Xeon).", "r²SCAN response to a field in VASP, 4 runs (98 to 101 atoms): 1,609 to 3,126 s each on 16 vCPUs (AMD EPYC, Intel Xeon).", "r²SCAN response to a field in VASP (again, by damped steps, as the Born charges had missed their sum rule) (101 atoms): 1,996 s on 16 vCPUs (Intel Xeon).", "r²SCAN+rVV10 force constants in VASP, 4 runs (98 to 101 atoms): 703 to 1,153 s each on 16 vCPUs (AMD EPYC, Intel Xeon).", "r²SCAN+rVV10 elastic constants in VASP, 6 runs (98 to 101 atoms): 938 to 1,297 s each on 16 vCPUs (AMD EPYC, Intel Xeon).", "HSE06 levels in VASP, 4 runs (98 to 101 atoms): 173 to 264 s each on 16 vCPUs (AMD EPYC).", "r²SCAN optical spectrum in VASP, 4 runs (98 to 101 atoms): 646 to 1,151 s each on 16 vCPUs (AMD EPYC, Intel Xeon)."]}